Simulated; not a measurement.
{"formula": "WN2", "space_group": "P6_422", "property": "Pockels effect", "method": {"name": "r²SCAN perturbation theory for χ⁽²⁾, the Raman tensors, the Born charges and the vibrations at Γ, in a clamped cell at 0 K and at low optical frequency", "program": "The DFT code, with our own scripts for combining those by Veithen, Gonze and Ghosez's formula", "known_error": "In our tests on three crystals whose gaps in r²SCAN are under 1.5 eV, CdSe's r was 0.9 times the measured one, GaAs's 1.4 times, and CuCl's had the wrong sign."}, "notes": ["r is in Voigt's notation, with x along a and z along c. Symmetry gives the entries that aren't listed, and all change sign in the inverted crystal.", "Each largest value is over all polarisations of the light and directions of the field. The field's sense, which isn't given, is the one that makes r positive, and its parts' signs follow that.", "A field E changes the refractive index n by −n³rE/2.", "The values leave out spin–orbit coupling.", "The remaining notes are on the crystal's structure and ground state.", "The gap in r²SCAN is typically 20 to 30% too narrow, by our tests."], "caution": "The crystal's structure or ground state is in some doubt; see the notes after the results.", "values": {"largest_r_pm_per_V": 0.6, "largest_n3r_pm_per_V": 16.7, "largest_n3r_over_the_permittivity_along_the_field_pm_per_V": 0.83, "of_the_largest_r": {"light_polarised": "at θ = 45° from z, at any φ", "field": "at θ = 90° from z and at the light's φ plus 90°", "electrons_part_pm_per_V": 0.0, "ions_part_pm_per_V": 0.6, "clamped_permittivity_along_the_field": 20.1, "vibrations_that_give_most": [{"frequency_cm-1": 708, "part_pm_per_V": 0.82, "kinetic_energy": "94% on N"}, {"frequency_cm-1": 249, "part_pm_per_V": -0.21, "kinetic_energy": "56% on N and 44% on W"}]}, "r_pm_per_V": {"r41": -0.6}, "electrons_parts_pm_per_V": {"r41": 0.0}, "ions_parts_pm_per_V": {"r41": -0.6}, "refractive_indices_for_light_polarised": {"across c": 2.941, "along c": 3.115}}, "structure": {"cell": {"a": 5.807, "c": 6.391}, "sites": [["W", "3c", 0.5, 0, 0], ["N", "6j", 0.2112, 0.4224, 0.5]], "relaxed_in": "r²SCAN", "starting_structure": "a calculated one from the Materials Project"}, "ground_state": {"method": "r²SCAN", "program": "dft", "energy_above_hull_meV_per_atom": 173, "magnetic_order": "none"}, "notes_on_the_results": {"notes": ["The electrons' response keeps r²SCAN's own gap, which is about 1.1 eV on its k-mesh, though a mesh can miss the band edges. The cell is clamped, as above its acoustic resonances, so the part that a piezoelectric strain adds is left out.", "The product n³r is largest for about the same light and field as r.", "The ratio of n³r to the clamped permittivity along the field is largest for about the same light and field as r.", "The remaining notes are on the crystal's structure and ground state.", "Another structure of this formula, one from the Materials Project in space group P6_3/mmc, lies 66 meV per atom below the crystal."]}, "run_times": {"this_property": ["r²SCAN DFPT Raman tensors and χ⁽²⁾ with their ground state (9 atoms, 4×4×4 k-mesh, 8×8×8 k-mesh for the density and further k-points of its own for the field's response): 2.1 min on 16 vCPUs (AMD EPYC).", "r²SCAN DFPT Γ-point phonons, permittivity and Born charges with their ground state (9 atoms, 135 k-points, 600-point k-mesh for the density and further k-points of its own for the field's response): 3.9 min on 4 vCPUs (Intel Xeon Platinum 8124M).", "Together these used 49 vCPU-minutes."]}}